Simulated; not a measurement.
{"formula": "Sc6MgZr", "space_group": "P4/mmm", "property": "altermagnetism and spin splitting", "method": {"name": "r²SCAN", "program": "dft", "known_error": "Its classing of a given order agreed with a second analysis for all 137 antiferromagnets in our tests, so it is as sure as the calculated order and structure."}, "caution": "The crystal's structure or ground state is in some doubt; see the notes after the results.", "values": {"is_altermagnet": false, "largest_spin_moment_within_a_sphere_μB": 0.54}, "structure": {"cell": {"a": 4.635, "c": 9.108}, "sites": [["Sc", "1a", 0, 0, 0], ["Sc", "1b", 0, 0, 0.5], ["Sc", "4i", 0, 0.5, 0.2551], ["Mg", "1c", 0.5, 0.5, 0], ["Zr", "1d", 0.5, 0.5, 0.5]], "relaxed_in": "r²SCAN", "starting_structure": "a calculated one from the Alexandria database"}, "ground_state": {"method": "r²SCAN", "program": "dft", "energy_above_hull_meV_per_atom": 62, "magnetic_order": "antiferromagnetic", "kind_of_order_is_decided_in_this_method": false}, "notes_on_the_results": {"notes": ["In the calculated order, spins are parallel out to 3.28 Å, and opposed in all of the Sc3–Sc3 pairs at 4.46 Å and in none of the Sc1–Sc1 pairs at 4.63 Å. An element's sites are numbered as they come in the structure. The real crystal's pattern can be another.", "It isn't an altermagnet, since a translation takes one spin's atoms to the other's, which makes the two spins' bands the same at every k-point. None of the orders that were searched is one.", "The remaining notes are on the crystal's structure and ground state.", "The magnetic order is undecided, since the lowest states are too close to rank with confidence. DFT often gives a metal weak moments that the real one lacks, so this one's may not be real."]}}